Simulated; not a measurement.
{"formula": "CaP", "space_group": "P-62m", "property": "point defect", "of": {"defect": "S on P's site", "site": ["P", "4h", "1/3", "2/3", 0.2007]}, "method": {"name": "r²SCAN supercell at one k-point, searched from several starting structures in PBEsol, corrected for its size, and set against HSE06's band edges", "program": "VASP 6.6.1, with our DFT code for the band edges and the permittivity, and pydefect 0.10.1 for the correction", "known_error": "Twenty donors' levels were 0.15 eV from measured ones on average, but the seven deeper than 0.1 eV were 0.4 off and the worst 1.4, and localised holes were up to 0.8 eV too deep; formation energies were 0.5 eV off for Schottky and Frenkel pairs, nearly all in halides, and a like calculation of neutral oxygen vacancies was 0.8 eV off."}, "notes": ["Charges from +1 to −1 were calculated, in a supercell of 48 atoms whose images lie 9.5 Å apart. There, at one mean-value k-point, away from Γ, VASP relaxed eleven defect structures with PBEsol, and then, with r²SCAN, the best at each charge that the defect held. A relaxation stops, often at its first step in the second functional, once it is predicted to gain under 4 meV more in the first or 8 meV in the second, and that gain is counted. One that runs out of steps may have up to 50 meV left. The size correction (after Kumagai and Oba) uses a static permittivity of 10.0 to 15.3 by axis. Of two sites it is on the one that is lowest at a charge of +1, by 0.07 eV in PBEsol. Its other charges were started only there, and on another site its levels may differ.", "Only the nearest neighbours are listed, so longer bonds may be left out."], "caution": "Some of these results are doubtful; see the notes after them.", "structure": {"cell": {"a": 7.638, "c": 5.724}, "sites": [["Ca", "3f", 0.3083, 0, 0], ["Ca", "3g", 0.6428, 0, 0.5], ["P", "2e", 0, 0, 0.3042], ["P", "4h", "1/3", "2/3", 0.2007]], "relaxed_in": "r²SCAN", "starting_structure": "a calculated one from the Materials Project"}, "values": {"host_band_gap_eV": 1.0, "stable_charges": [0, -1], "further_charges_may_be_stable": true, "transition_levels": [{"charges": "0/-1", "above_valence_band_eV": 0.13, "below_conduction_band_eV": 0.87, "kind": "hole localised at the defect"}], "formation_energy_with_fermi_level_at_valence_band_top_eV": {"+1": 1.48, "0": 1.31, "-1": 1.45}, "formation_energy_with_fermi_level_in_mid_gap_eV": 0.94, "growth_for_these_energies": {"favours_the_defect": "most", "chemical_potentials_from_elements_at_0_K_eV": {"S": -2.76, "P": -0.41}, "in_equilibrium_with": ["solid CaS from the Materials Project"]}, "unpaired_electrons": {"0": 1, "-1": 0}}, "ground_state": {"method": "r²SCAN", "program": "our DFT code", "energy_above_hull_meV_per_atom": 0, "magnetic_order": "none"}, "notes_on_the_results": {"notes": ["Aligned by the mean electrostatic potential, HSE06's valence-band top lies 0.22 eV below r²SCAN's, and its conduction-band bottom 0.18 eV above r²SCAN's, whose gap is 0.61 eV with the supercell's settings. Unless it is said below, a deep level stays put while those edges move, so its depth changes by that edge's shift.", "At the level (0/−1) the hole is localised on and around one P (one with 6 Ca neighbours). Its energy is taken from the orbital that it empties, in the distorted cell with that orbital filled, since r²SCAN would spread it out, and moves with the valence-band top from r²SCAN to HSE06. It isn't known whether the defect can turn positive, since no starting structure put a second hole into the first one's distortion.", "At a charge of −1, it has 6 Ca at 2.80 to 2.87 Å and 2 P at 3.03 to 3.09 Å, where P had 1 P at 2.30 Å and 6 Ca at 2.89 to 3.00 Å, and lies 0.4 Å off the site. At a charge of 0 the defect has the localised hole. 43% of its orbital is on one P, with 26% in all on two more P and 8% on one S, up to 5.2 Å away. The first P's 6 bonds to Ca, of 2.80 to 2.86 Å, lengthen by between 0.04 and 0.08 Å.", "At a charge of +1 it or the atoms near it can rearrange, but the best such structure that was found misses being stable by 0.17 eV where it comes nearest: it has 1 P at 2.21 Å, where P had 1 P at 2.30 Å.", "These further numbers aren't settled. The distortion that traps the hole costs 0.42 eV, so that its light would peak at 0.46 eV.", "The remaining notes are on the crystal's structure and ground state.", "At its size, the gap in r²SCAN is typically 20 to 40% too narrow, by our tests, and can be under half the real one."]}, "run_times": {"this_property": ["Our DFT code, r²SCAN single point (12 atoms, 36 k-points): 12 s on 4 vCPUs (Intel Xeon).", "Our DFT code, HSE06 single point with band energies (12 atoms, 80 k-points, bands at 2 k-points): 78 s on 16 vCPUs (Intel Xeon).", "Our DFT code, r²SCAN single point with band energies (12 atoms, 80 k-points, bands at 4 k-points): 11 s on 4 vCPUs (Intel Xeon).", "Our DFT code, r²SCAN DFPT Γ-point phonons, permittivity and Born charges with their ground state (12 atoms, 96 k-points, 288-point k-mesh for the density and further k-points of its own for the field's response): 81 s on 16 vCPUs (AMD EPYC).", "pydefect, finite-size charge corrections, 19 runs: 2 to 6 s each on 4 vCPUs (AMD EPYC), summing to 63 s.", "Its runs, timed or not, include those on the perfect crystal, and any on an element, but not those behind its hull of competing phases."]}}